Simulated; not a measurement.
{"formula": "GdScS2I2", "space_group": "Pmm2", "property": "band gap", "method": {"name": "HSE06, without phonons or spin–orbit coupling, but for the values that name the coupling", "program": "dft", "known_error": "In our tests on 150 semiconductors to which it gave 1 to 4 eV, HSE06 missed the measured gap by 0.3 eV on average, and was up to about 1 eV too narrow in ionic ones."}, "notes": ["Whether the gap is direct is judged in the zone of the magnetic cell, which is twice as large as the crystal's primitive cell and folds its bands.", "That is with the moments along c, and is only an estimate, since a magnet's band edges may be other states in the two methods.", "The remaining notes are on the crystal's structure and ground state.", "r²SCAN+rVV10 can choose the wrong magnetic order, or give one to a crystal that really has none."], "structure": {"cell": {"a": 4.057, "b": 5.223, "c": 9.136}, "sites": [["Gd", "1a", 0, 0, 0], ["Sc", "1d", 0.5, 0.5, 0.2399], ["S", "1b", 0, 0.5, 0.0628], ["S", "1c", 0.5, 0, 0.2033], ["I", "1b", 0, 0.5, 0.4666], ["I", "1c", 0.5, 0, 0.7514]], "relaxed_in": "r²SCAN+rVV10", "starting_structure": "a calculated one from the Open Quantum Materials Database"}, "values": {"band_gap_eV": 2.91, "gap_type": "indirect", "least_direct_gap_eV": 3.0, "band_gap_with_spin_orbit_eV": 2.75}, "ground_state": {"method": "r²SCAN+rVV10", "program": "dft", "energy_above_hull_meV_per_atom": 36, "band_gap_eV": 2.24, "band_gap_with_spin_orbit_eV": 2.08, "magnetic_order": "antiferromagnetic"}, "notes_on_the_results": {"notes": ["The gap with spin–orbit coupling is HSE06's, less the 0.16 eV that the coupling takes from the gap in r²SCAN+rVV10 on this structure."]}, "run_times": {"this_property": ["HSE06 single point with band energies (12 atoms, 24 k-points, bands at 4 k-points, spin-polarised): 2.1 min on 16 vCPUs (Intel Xeon)."]}}